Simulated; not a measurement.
{"formula": "TlCu2TcCl8", "space_group": "P-1", "property": "magnetic ground state among collinear orders", "method": {"name": "r²SCAN+U+rVV10 (U = 3 eV on Cu)", "program": "dft", "known_error": "It can choose the wrong order, or give one to a crystal that really has none, and on three antiferromagnets of divalent Cu in our tests, r²SCAN with a U made the strongest coupling 1.3 to 1.9 times the measured one. Its competing phases and elements may have used any of our builds. Put on one zero, their energies agreed within 0.13 meV per atom in nine of ten, but about one magnetic run in fifty ended in another state."}, "notes": ["The moments are spins alone, and a site's is that within a sphere whose radius is about 0.4 of its atom's shortest bond. That holds only a third to three quarters of a 4d or 5d ion's spin.", "A label such as Cl2 counts that element's sites, in the structure's order.", "The values with spin–orbit coupling rest on a further run, with no atom moved and the spins started along c. All the others leave it out."], "caution": "Some of these results are doubtful; see the notes after them.", "values": {"magnetic_order": "antiferromagnetic", "kind_of_order_is_decided_in_this_method": true, "net_moment_μB_per_formula_unit": 0.0, "site_moments_μB": {"Cu": [0.29, -0.29], "Tc": [1.97, -1.97], "Cl2": [0.08, -0.08], "Cl4": [0.09, -0.09]}, "with_spin_orbit": {"sizes_of_spin_moments_μB": {"Cu": 0.29, "Tc": 1.96}}, "without_it_on_the_same_k_points": {"sizes_of_spin_moments_μB": {"Cu": 0.29, "Tc": 1.97}}, "list_of_orders": [{"order": "the ground state's order (spins opposed in none of the Tc–Tc pairs at 5.98 Å, all at 6.44 Å and none at 8.08 Å)", "energy_meV_per_magnetic_atom": -43}, {"order": "spins opposed in all of the Tc–Tc pairs at 5.98 Å, all at 6.44 Å and all at 8.08 Å", "energy_meV_per_magnetic_atom": -40}, {"order": "spins opposed in all of the Tc–Tc pairs at 5.98 Å, none at 6.44 Å and all at 8.08 Å", "energy_meV_per_magnetic_atom": -31}, {"order": "parallel spins on Tc with Cu opposed", "energy_meV_per_magnetic_atom": -27}, {"order": "parallel spins", "energy_meV_per_magnetic_atom": 0}]}, "structure": {"cell": {"a": 5.979, "b": 6.424, "c": 8.056, "alpha": 73.83, "beta": 80.51, "gamma": 84.54}, "sites": [["Tl", "1a", 0, 0, 0], ["Cu", "2i", 0.481, 0.5204, 0.8114], ["Tc", "1g", 0, 0.5, 0.5], ["Cl", "2i", 0.0821, 0.5224, 0.7746], ["Cl", "2i", 0.165, 0.8299, 0.3639], ["Cl", "2i", 0.3515, 0.304, 0.4574], ["Cl", "2i", 0.5166, 0.7692, 0.9605]], "relaxed_in": "r²SCAN+U+rVV10 (U = 3 eV on Cu)", "starting_structure": "a calculated one from the Alexandria database"}, "ground_state": {"method": "r²SCAN+U+rVV10", "program": "dft", "energy_above_hull_meV_per_atom": 52}, "notes_on_the_results": {"notes": ["By their coarse meshes of k-points, the list's energies can be several meV off.", "Spins are parallel out to 5.98 Å, and opposed in all of the Tc–Tc pairs at 6.42 Å and in none at 8.06 Å. The spins form alternating (010) layers, 6.2 Å apart.", "This is the lowest state found from 23 collinear starts. The list's distances and energies, per Tc, are from rougher runs with fewer k-points, on the structure relaxed from parallel spins. With the two compared states relaxed and with the full k-points, this state lies 17.7 meV per Tc below the state whose large Tc spins are parallel. The list leaves out further states, from −26 up.", "The electrons with a U may settle in several states, and this is the lowest that a search found in this cell.", "The crystal has moments on Tc, which has no U, and in our tests on such compounds the gap in r²SCAN+U+rVV10 was typically a third of HSE06's."]}}